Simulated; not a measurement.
{"material": "amorphous Ga₀.₇La₀.₃O₁.₅ on 4H-SiC", "family": "amorphous insulators on GaN and silicon carbide", "design": {"channel": "4H-SiC", "host": "Ga", "guest": "La", "share": 0.3, "nitrogen": 0}, "what": "one cell of amorphous Ga₀.₇La₀.₃O₁.₅", "formula": "Ga31La13O66", "method": "Quenched from the melt with the learned potential PET-MAD, which also gave the vibrations, and relaxed with its cell in r²SCAN (our DFT code). The gap with vibrations is from one snapshot, so its difference from the gap at rest is noisy. A gap is at Γ. It passes over one filled level for every 20 anions, and up to as many empty ones that are spread over fewer than ten atoms. The optical permittivity is from r²SCAN in VASP.", "check_against_measurements": {"summary": "Barriers for holes were compared with 18 photoemission values from three groups, mostly of simple oxides on GaN. A change of insulator within one group's values was 0.63 eV off, against 1.03 eV for predicting no change, but among the metal oxides alone it was hardly better than predicting no change. Barriers for electrons failed the same check (1.6 eV off, no better than no change), and oxynitrides, the interface's own dipole and the other properties are unchecked.", "properties": {"barrier for holes": {"bar": "missed, with an error in a change of 0.63 eV, where 0.5 was allowed and predicting no change gives 1.03", "least_change_taken_as_resolved": "0.65 eV"}}, "failed": {"barrier for electrons": "an error in a change of 1.63 eV, against a bar of 0.50 and 1.60 for predicting no change"}}, "known_limit": "Against 12 measured cases on GaN and SiC, ten of this method's conduction edges were within about 0.8 eV, as often high as low. MgO's was about 3 eV too low, and that of an oxide of Al and Ti 1.5 eV too high. So a change in the barrier for electrons between insulators was no better than predicting none.", "caveats": ["By our own rule, a cell is partly crystallised if its cations' strongest Bragg peak is over half a perfect crystal's. Glassy ones have 0.15 to 0.4 of it, and some lie between.", "The hybrid's gaps of these glasses can miss those of real films by about 2 eV either way. Silica's is 9.9 eV against a measured 8.9 (Afanas'ev and Stesmans, 2000), and MgO's barriers on GaN are 2.3 eV for holes and 0.1 for electrons, against a measured 1.2 and 2.8 (Supardan and colleagues, 2019)."], "quench_ps": 14.7, "partly_crystallised": false, "density_g_cm3": 5.497, "optical_permittivity_zz": 3.683, "gap_ev": {"r2scan": 3.238, "hse06": 4.27, "dielectric_dependent_pbe0": 5.204, "dielectric_dependent_pbe0_with_vibrations": 5.058}, "cations": {"Ga": {"anions_around": 4.323, "median_bond_angstrom": 1.87}, "La": {"anions_around": 7.0, "median_bond_angstrom": 2.503}}, "largest_force_left_ev_angstrom": 0.039, "structure_from_learned_potential": {"lattice_angstrom": [[11.486, 0.0, 0.0], [0.0, 11.486, 0.0], [0.0, 0.0, 11.486]], "sites_fractional": [["Ga", 0.7844, 0.2116, 0.8682], ["O", 0.4786, 0.8522, 0.3436], ["O", 0.3539, 0.8172, 0.7541], ["La", 0.0124, 0.5268, 0.3637], ["O", 0.718, 0.483, 0.622], ["La", 0.9503, 0.1214, 0.1264], ["O", 0.1747, 0.8411, 0.8792], ["O", 0.6299, 0.3804, 0.315], ["La", 0.5449, 0.7852, 0.1524], ["O", 0.002, 0.9382, 0.0568], ["O", 0.6981, 0.7506, 0.4901], ["O", 0.392, 0.7296, 0.0095], ["O", 0.2392, 0.5281, 0.9898], ["Ga", 0.0713, 0.2517, 0.8826], ["O", 0.9422, 0.1989, 0.7976], ["Ga", 0.339, 0.8409, 0.9125], ["La", 0.4636, 0.2662, 0.3882], ["La", 0.575, 0.093, 0.6861], ["La", 0.3669, 0.0577, 0.1501], ["O", 0.3943, 0.4657, 0.4678], ["Ga", 0.8016, 0.7959, 0.3741], ["O", 0.3851, 0.7184, 0.5261], ["O", 0.155, 0.1256, 0.9254], ["La", 0.9115, 0.3482, 0.6075], ["O", 0.7267, 0.8901, 0.269], ["Ga", 0.301, 0.1101, 0.8652], ["O", 0.5346, 0.3929, 0.0346], ["Ga", 0.0242, 0.8975, 0.9091], ["O", 0.917, 0.769, 0.9056], ["Ga", 0.4973, 0.2705, 0.9197], ["O", 0.7377, 0.2409, 0.7117], ["O", 0.2635, 0.2319, 0.5241], ["La", 0.9672, 0.7072, 0.6723], ["Ga", 0.1783, 0.5124, 0.8412], ["Ga", 0.7259, 0.8709, 0.6049], ["O", 0.5845, 0.998, 0.1024], ["Ga", 0.2644, 0.6632, 0.084], ["Ga", 0.0101, 0.6566, 0.9844], ["O", 0.2504, 0.0354, 0.7103], ["O", 0.0174, 0.9358, 0.7526], ["O", 0.0222, 0.3101, 0.0264], ["O", 0.5649, 0.3941, 0.821], ["Ga", 0.0238, 0.9431, 0.415], ["O", 0.4124, 0.4255, 0.2358], ["O", 0.6148, 0.1559, 0.8943], ["Ga", 0.7896, 0.623, 0.1573], ["Ga", 0.467, 0.7724, 0.6557], ["O", 0.31, 0.6403, 0.2365], ["O", 0.8981, 0.3559, 0.226], ["O", 0.1615, 0.3562, 0.7998], ["Ga", 0.1194, 0.8979, 0.1613], ["Ga", 0.7672, 0.2998, 0.3007], ["O", 0.7202, 0.485, 0.1097], ["Ga", 0.6656, 0.0143, 0.9656], ["O", 0.2808, 0.8753, 0.1699], ["O", 0.4329, 0.0595, 0.5216], ["Ga", 0.2777, 0.0753, 0.5582], ["O", 0.8146, 0.0806, 0.963], ["O", 0.0407, 0.5888, 0.8415], ["O", 0.9077, 0.8546, 0.4901], ["O", 0.2637, 0.5511, 0.7087], ["Ga", 0.8295, 0.1035, 0.4604], ["Ga", 0.566, 0.4595, 0.1863], ["O", 0.072, 0.8368, 0.3047], ["O", 0.7613, 0.1615, 0.2148], ["O", 0.5372, 0.6308, 0.6668], ["La", 0.2741, 0.8042, 0.3658], ["O", 0.1952, 0.6037, 0.439], ["Ga", 0.8905, 0.4019, 0.0698], ["Ga", 0.6693, 0.0355, 0.2355], ["O", 0.7672, 0.7483, 0.7174], ["O", 0.5264, 0.2866, 0.5912], ["O", 0.561, 0.8937, 0.6165], ["O", 0.9298, 0.5603, 0.0831], ["O", 0.0176, 0.3487, 0.4521], ["Ga", 0.9201, 0.0563, 0.7094], ["O", 0.7936, 0.3559, 0.9419], ["Ga", 0.1965, 0.885, 0.7227], ["Ga", 0.7501, 0.7593, 0.9088], ["O", 0.1747, 0.9976, 0.4597], ["Ga", 0.2513, 0.6462, 0.5833], ["O", 0.1558, 0.7773, 0.6114], ["Ga", 0.6835, 0.61, 0.7169], ["O", 0.9581, 0.5504, 0.5632], ["O", 0.7283, 0.7382, 0.0698], ["O", 0.3737, 0.2135, 0.008], ["O", 0.6418, 0.876, 0.8935], ["Ga", 0.5387, 0.9672, 0.4362], ["O", 0.5384, 0.0847, 0.315], ["O", 0.6959, 0.0111, 0.4882], ["Ga", 0.3001, 0.5082, 0.3375], ["O", 0.7048, 0.597, 0.8757], ["O", 0.3124, 0.2119, 0.265], ["O", 0.3778, 0.9903, 0.9415], ["O", 0.9409, 0.0656, 0.3458], ["La", 0.1292, 0.2096, 0.3642], ["O", 0.1168, 0.7278, 0.0798], ["O", 0.4052, 0.2071, 0.7854], ["Ga", 0.6613, 0.4579, 0.9505], ["O", 0.7725, 0.9942, 0.7059], ["O", 0.582, 0.6131, 0.2468], ["Ga", 0.6345, 0.3597, 0.68], ["O", 0.7829, 0.2571, 0.4542], ["O", 0.9497, 0.1204, 0.5686], ["O", 0.135, 0.067, 0.1977], ["La", 0.3399, 0.3629, 0.6575], ["O", 0.8425, 0.656, 0.3033], ["La", 0.5672, 0.5948, 0.4503], ["La", 0.2695, 0.3577, 0.1078], ["O", 0.1744, 0.4183, 0.2805]]}, "structure_after_r2scan": {"lattice_angstrom": [[11.452, -0.16, -0.038], [-0.16, 11.472, -0.069], [-0.038, -0.069, 11.553]], "sites_fractional": [["Ga", 0.7841, 0.2122, 0.8697], ["O", 0.4701, 0.8701, 0.33], ["O", 0.3505, 0.806, 0.7552], ["La", 0.0117, 0.5226, 0.3626], ["O", 0.7193, 0.4861, 0.6287], ["La", 0.9519, 0.1175, 0.1245], ["O", 0.1731, 0.8396, 0.876], ["O", 0.6346, 0.3846, 0.3177], ["La", 0.5489, 0.7841, 0.1524], ["O", 0.9997, 0.9352, 0.0534], ["O", 0.6915, 0.7553, 0.4888], ["O", 0.3916, 0.7314, 0.011], ["O", 0.2376, 0.5283, 0.9891], ["Ga", 0.0732, 0.2468, 0.8828], ["O", 0.9405, 0.2015, 0.7974], ["Ga", 0.3385, 0.8378, 0.9114], ["La", 0.4646, 0.2695, 0.3904], ["La", 0.5722, 0.0942, 0.6854], ["La", 0.3709, 0.0546, 0.1507], ["O", 0.3912, 0.4664, 0.4704], ["Ga", 0.7983, 0.7976, 0.3748], ["O", 0.3846, 0.7206, 0.5243], ["O", 0.1473, 0.1131, 0.9131], ["La", 0.9119, 0.3468, 0.6062], ["O", 0.7245, 0.8942, 0.2721], ["Ga", 0.2995, 0.1067, 0.8656], ["O", 0.5307, 0.3886, 0.0392], ["Ga", 0.0271, 0.9025, 0.9047], ["O", 0.9186, 0.7678, 0.9008], ["Ga", 0.4956, 0.2671, 0.9216], ["O", 0.7367, 0.2445, 0.7151], ["O", 0.2678, 0.2296, 0.5254], ["La", 0.9627, 0.7064, 0.6696], ["Ga", 0.1776, 0.5123, 0.84], ["Ga", 0.7201, 0.8717, 0.609], ["O", 0.5844, 0.9979, 0.102], ["Ga", 0.2622, 0.665, 0.084], ["Ga", 0.0098, 0.6572, 0.9772], ["O", 0.2591, 0.0283, 0.7071], ["O", 0.0165, 0.9366, 0.7492], ["O", 0.0246, 0.3039, 0.0273], ["O", 0.5656, 0.3929, 0.8263], ["Ga", 0.0235, 0.9421, 0.4117], ["O", 0.416, 0.4285, 0.242], ["O", 0.6133, 0.1542, 0.8958], ["Ga", 0.7989, 0.6258, 0.1569], ["Ga", 0.4659, 0.7681, 0.6572], ["O", 0.3071, 0.6393, 0.2347], ["O", 0.8975, 0.3666, 0.2263], ["O", 0.1663, 0.3531, 0.805], ["Ga", 0.1161, 0.8957, 0.1584], ["Ga", 0.7686, 0.3009, 0.2996], ["O", 0.713, 0.4941, 0.1117], ["Ga", 0.664, 0.0129, 0.9642], ["O", 0.2769, 0.8761, 0.1676], ["O", 0.4358, 0.0602, 0.5179], ["Ga", 0.2804, 0.0733, 0.5571], ["O", 0.8143, 0.0816, 0.9624], ["O", 0.0387, 0.5843, 0.8373], ["O", 0.9069, 0.8567, 0.489], ["O", 0.2573, 0.5479, 0.7036], ["Ga", 0.8306, 0.1026, 0.4601], ["Ga", 0.5684, 0.4644, 0.1912], ["O", 0.07, 0.8363, 0.3015], ["O", 0.7661, 0.1655, 0.209], ["O", 0.533, 0.6258, 0.6684], ["La", 0.2728, 0.804, 0.3634], ["O", 0.1948, 0.6032, 0.4356], ["Ga", 0.8986, 0.3995, 0.0689], ["Ga", 0.6725, 0.0388, 0.232], ["O", 0.7648, 0.7497, 0.7165], ["O", 0.527, 0.2921, 0.5922], ["O", 0.5592, 0.8939, 0.6309], ["O", 0.9308, 0.5599, 0.0779], ["O", 0.021, 0.3462, 0.4524], ["Ga", 0.9201, 0.0566, 0.7095], ["O", 0.7926, 0.356, 0.9483], ["Ga", 0.1991, 0.8795, 0.7207], ["Ga", 0.7531, 0.7597, 0.915], ["O", 0.1762, 0.9965, 0.457], ["Ga", 0.2501, 0.645, 0.581], ["O", 0.1534, 0.7734, 0.6081], ["Ga", 0.6789, 0.6113, 0.7236], ["O", 0.956, 0.5492, 0.5582], ["O", 0.7373, 0.7423, 0.0754], ["O", 0.3663, 0.2097, 0.0056], ["O", 0.6406, 0.8687, 0.9022], ["Ga", 0.5405, 0.9774, 0.4268], ["O", 0.5481, 0.0975, 0.3129], ["O", 0.6931, 0.012, 0.4916], ["Ga", 0.3005, 0.5096, 0.339], ["O", 0.7032, 0.5979, 0.8803], ["O", 0.3176, 0.2103, 0.2637], ["O", 0.3776, 0.9889, 0.9396], ["O", 0.9414, 0.065, 0.3464], ["La", 0.1337, 0.2094, 0.3637], ["O", 0.1157, 0.7278, 0.0768], ["O", 0.4043, 0.2061, 0.7859], ["Ga", 0.6605, 0.4576, 0.9562], ["O", 0.77, 0.9967, 0.7088], ["O", 0.5783, 0.6181, 0.2571], ["Ga", 0.6357, 0.3621, 0.6862], ["O", 0.7848, 0.2556, 0.4511], ["O", 0.9478, 0.1235, 0.5708], ["O", 0.1333, 0.0665, 0.1963], ["La", 0.3415, 0.3639, 0.6605], ["O", 0.844, 0.6581, 0.3056], ["La", 0.5742, 0.5847, 0.4558], ["La", 0.2785, 0.3609, 0.1084], ["O", 0.1765, 0.4137, 0.2786]]}, "run_times": ["r²SCAN and HSE06 on the channel's crystal in our DFT code (8 atoms): 8 s on 16 vCPUs (Intel Xeon).", "melt, quench and vibrations of the glass with PET-MAD, 6 runs (110 atoms): 2,266 to 2,457 s each on 4 vCPUs (AMD EPYC).", "r²SCAN relaxation of the glass in our DFT code, 6 runs (110 atoms): 172 to 294 s each on 16 vCPUs (AMD EPYC, Intel Xeon).", "levels of the glass in our DFT code, once with HSE06 and twice with dielectric-dependent PBE0, 6 runs (110 atoms): 344 to 837 s each on 16 vCPUs (AMD EPYC, Intel Xeon).", "melt and quench of the insulator on the channel with PET-MAD, 10 runs (280 atoms): 800 to 2,913 s each on 16 vCPUs (AMD EPYC).", "r²SCAN relaxation of the stack in our DFT code, 10 runs (376 atoms): 217 to 989 s each on 16 vCPUs (AMD EPYC, Intel Xeon)."]}